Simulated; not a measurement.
{"formula": "ScI2", "space_group": "P6_3mc", "property": "one free layer's structure and bands, and the energy to peel it off the crystal", "method": {"name": "r²SCAN+rVV10", "program": "dft", "known_error": "Layers with moments or a Hubbard U are all but untested against measurement, and in our tests of r²SCAN+rVV10 on others its exfoliation energies lay within the wide scatter of measurements for three crystals and 35% under the one measurement for a fourth, and of gapless layers only graphene has been compared, whose work function it put 0.3 eV too low."}, "notes": ["The layer's values leave out spin–orbit coupling.", "The free layer keeps the order of spins that it has within the crystal, and no other was tried.", "Without a Hubbard U, r²SCAN can turn an insulating oxide or halide with moments into a metal, so the real layer may have a gap.", "The shortest contact between the crystal's layers is I–I.", "The layer was relaxed with about 14 Å of vacuum between its images, keeping its symmetry, and wasn't tested for distortions or unstable vibrations. Its cell is converged to about 0.3% by its stress, with any steps made between relaxations in fixed cells.", "The space group and the ground state are the bulk crystal's, as are the sizes of the errors in the later notes, though their warnings about the method hold for the layer too.", "The remaining notes are on the crystal's structure and ground state.", "Without a U, r²SCAN+rVV10 can turn an insulating oxide or halide with moments into a metal.", "r²SCAN+rVV10 can give a metal moments that are too large, or that the real one lacks, and can choose the wrong order."], "structure": {"free_layer": {"layer_group_in_its_standard_setting": "p-3m1", "cell": {"a": 4.02, "b": 4.02, "gamma": 120.0}, "columns": ["element", "x", "y", "height_Å", "moment_within_its_sphere_μB"], "atoms": [["Sc", 0.0, 0.0, 0.0, 0.42], ["I", 0.6667, 0.3333, -1.812, 0.0], ["I", 0.3333, 0.6667, 1.812, 0.0]], "relaxed_in": "r²SCAN+rVV10"}, "bulk_crystal": {"cell": {"a": 4.02, "c": 14.173}, "sites": [["Sc", "2b", "1/3", "2/3", 0], ["I", "2a", 0, 0, 0.1271], ["I", "2b", "1/3", "2/3", 0.373]], "relaxed_in": "r²SCAN+rVV10", "starting_structure": "a calculated one from the Alexandria database"}}, "values": {"exfoliation_energy_meV_per_Å2": 14.8, "exfoliation_energy_meV_per_atom": 69, "layer_band_gap_eV": 0.0, "layer_states_at_fermi_level_per_eV_per_atom": 0.62, "layer_work_function_eV": 3.32, "layer_magnetic_order": "ferromagnetic", "layer_net_moment_μB_per_formula_unit": 0.62, "layer_thickness_between_outermost_nuclei_Å": 3.62, "layer_strain_when_freed_percent": 0.0, "layer_spacing_in_the_crystal_Å": 7.09, "shortest_contact_between_layers_Å": 4.19}, "ground_state": {"method": "r²SCAN+rVV10", "program": "dft", "energy_above_hull_meV_per_atom": 25, "magnetic_order": "ferromagnetic"}, "run_times": {"this_property": ["r²SCAN+rVV10 single point, 2 runs (6 atoms, 980 k-points, spin-polarised): 30 s to 2.6 min each on 16 vCPUs (Intel Xeon).", "r²SCAN+rVV10 single point, 2 runs (3 atoms, 196 k-points, spin-polarised, cell with vacuum): 24 to 30 s each on 4 vCPUs (Intel Xeon).", "r²SCAN+rVV10 relaxation in a fixed cell, 2 runs (3 atoms, 196 k-points, spin-polarised, cell with vacuum, 3 steps): 6 to 14 s each on 16 vCPUs.", "r²SCAN+rVV10 single point with band energies (3 atoms, 196 k-points, bands at 115 k-points, spin-polarised, cell with vacuum): 14 s on 16 vCPUs (Intel Xeon).", "r²SCAN+rVV10 single point with band energies (3 atoms, 196 k-points, bands at 17 k-points, spin-polarised, cell with vacuum): 28 s on 4 vCPUs (Intel Xeon).", "Together these used 64 vCPU-minutes."]}}